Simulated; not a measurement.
{"formula": "ErPt2", "space_group": "Fd-3m", "property": "relaxed structure and formation energy", "method": {"name": "r²SCAN", "program": "our DFT code", "known_error": "On compounds of trivalent lanthanides with 4f in the core in our tests, it missed measured volumes by 1.5% and five formation enthalpies by 0.1 eV per atom on average. Its competing phases and elements may have used one too. Put on one zero, their energies agreed within 0.13 meV per atom in nine of ten, but about one magnetic run in fifty ended in another state."}, "notes": ["A learned potential took the relaxation's first steps, and DFT finished it. No distortion of lower symmetry was looked for, except any that an order of spins or orbitals brings, so the crystal may be unstable against one.", "The values with spin–orbit coupling rest on a further run, with no atom moved. All the others leave it out. In our tests on six compounds, our DFT code and VASP differed by 0.01 eV per atom on average in the coupling's effect on the formation energy. The coupling's change in the states at the Fermi level is from a coarse mesh of k-points, which in our tests left it up to 0.06 per eV per atom off.", "The hull is built from a list of measured and predicted phases of these elements, in the same method. Most of those were relaxed by a learned potential and then loosely by DFT, which in a few left the potential's cell as it was.", "The states at the Fermi level are averaged over about 0.1 eV.", "The formation energy is relative to hcp Er (taken without spin, though weak 5d moments would lower it by about 20 meV per atom) and fcc Pt.", "Our list of phases has no other structure of this formula, so none was compared.", "Er is calculated as trivalent, with its 4f electrons held in the core, so their moment and levels are left out. Its PAW file is pslibrary's, regenerated with an added f projector that was set by agreement with VASP.", "Holding 4f in the core leaves false steps in formation energy from one lanthanide to the next. The energy above the hull mostly cancels these steps. A frozen 4f shell overstates the lanthanides' contraction. In our r²SCAN tests against measured cells, insulators' volumes were typically 2% too large with Pr or Nd and 1 to 2% too small with Dy to Tm, against 0.5% too large with Y, La or Lu.", "Its values with spin–orbit coupling are our DFT code's without it, plus the changes that VASP finds in r²SCAN, since our DFT code can't add it with our PAW files that hold 4f electrons in the core."], "values": {"formation_energy_eV_per_atom": -1.209, "energy_above_hull_meV_per_atom": 58, "band_gap_eV": 0.0, "states_at_fermi_level_per_eV_per_atom": 0.53, "unenhanced_sommerfeld_coefficient_mJ_per_K2_per_mol_of_atoms": 1.24, "density_g_per_cm3": 16.87, "volume_Å3_per_atom": 18.29, "magnetic_order_without_4f_moments": "none", "formation_energy_with_spin_orbit_eV_per_atom": -1.181, "band_gap_with_spin_orbit_eV": 0.0, "states_at_fermi_level_with_spin_orbit_per_eV_per_atom": 0.49, "dimensions_of_bonding": 3, "is_polar": false, "nearest_neighbours_Å": {"Pt–Pt": 2.69, "Er–Pt": 3.15}, "neighbours": {"Er": "12 Pt at 3.15 Å and 4 Er at 3.29 Å", "Pt": "6 Pt at 2.69 Å and 6 Er at 3.15 Å [icosahedron]"}, "lowest_mixture_of_other_formulas": [{"formula": "Er3Pt5", "space_group": "Cmcm", "share_of_atoms": 0.667, "formation_energy_eV_per_atom": -1.322, "structure_is_from": "Alexandria"}, {"formula": "ErPt3", "space_group": "Pm-3m", "share_of_atoms": 0.333, "formation_energy_eV_per_atom": -1.155, "structure_is_from": "the Materials Project"}], "energy_above_that_mixture_meV_per_atom": 58}, "measured": ["Measured at an unlisted temperature: a = 7.575 Å (Transactions of the Metallurgical Society of AIME 236, 1509, 1966; COD 1524291). The relaxed volume is 1.0% larger.", "The measured enthalpy of formation is −1.117 ± 0.029 eV per atom, by direct synthesis calorimetry, taken here to be of the form with space group Fd-3m (Guo and Kleppa, International Journal of Materials Research, 1996).", "A measured enthalpy of formation is usually for about 298 K, and from the elements in their standard states. It includes zero-point motion and the heat that the compound and its elements take up from 0 K, which a calculated formation energy leaves out.", "Measured: formation enthalpy -323.3 kJ/mol (powder, direct synthesis calorimetry).", "Measured: volume 18.11 Å³/atom (diffraction)."], "structure": {"origin_choice": 2, "cell": {"a": 7.6}, "sites": [["Er", "8a", 0.125, 0.125, 0.125], ["Pt", "16d", 0.5, 0.5, 0.5]], "relaxed_in": "r²SCAN", "before_relaxation": {"source": "a measured one from the Crystallography Open Database", "space_group": "Fd-3m", "origin_choice": 2, "cell": {"a": 7.575}, "sites": [["Er", "8a", 0.125, 0.125, 0.125], ["Pt", "16d", 0.5, 0.5, 0.5]]}}, "notes_on_the_results": {"notes": ["The relaxed crystal is itself among the listed phases, one from the Materials Project, and the Materials Project or the COD lists a sample in its space group.", "No lower state came from starting with parallel or opposed spins."]}, "run_times": {"relaxation_and_ground_state": ["Our DFT code, r²SCAN single point, 11 runs: from 4 s (6 atoms, 7×7×7 k-mesh, light settings) to 21 s (12 atoms, 256 k-points, spin-polarised, light settings) on 4 vCPUs (Intel Xeon), summing to 93 s.", "Our DFT code, r²SCAN single point (12 atoms, 216 k-points, spin-polarised, light settings): 21 s on 16 vCPUs (Intel Xeon).", "Our DFT code, r²SCAN relaxation (6 atoms, 7×7×7 k-mesh, 5 steps): 7 s on 4 vCPUs (Intel Xeon).", "Our DFT code, r²SCAN single point with band energies (6 atoms, 432 k-points, bands at 72 k-points): 9 s on 4 vCPUs (Intel Xeon)."]}}